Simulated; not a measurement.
{"formula": "InIrCl6", "space_group": "C2", "property": "Bader charges", "method": {"name": "r²SCAN+rVV10, with Bader's analysis of the density", "program": "our DFT code", "known_error": "In our tests on over 100 crystals, our DFT code's and VASP's mean charges of an element differed by 0.01 e in the median, and by about 0.3 e at most, in perchlorates, where our DFT code's match a calculation with all the electrons."}, "notes": ["A Bader charge is not an oxidation state: in a salt it's usually smaller, and in an alloy it also counts how the atoms share the space.", "Our own script averages the atoms' charges, and gives any maximum of the density on a bond between two like atoms of a non-metal or metalloid to those atoms.", "The values leave out spin–orbit coupling.", "The remaining notes are on the crystal's structure and ground state.", "In our tests on compounds of Rh, Ir, Pd, Pt or Au with oxygen or a halogen, the gap in r²SCAN+rVV10 was typically 30 to 50% narrower than HSE06's, which may itself be too wide."], "values": {"mean_charges_e": {"In": 1.69, "Ir": 1.06, "Cl": -0.46}, "mean_basin_volumes_Å3": {"In": 13.9, "Ir": 14.6, "Cl": 27.5}}, "structure": {"cell": {"a": 6.257, "b": 10.801, "c": 6.09, "beta": 109.47}, "sites": [["In", "2a", 0, 0, 0], ["Ir", "2a", 0, 0.3334, 0], ["Cl", "4c", 0.2243, 0.1783, 0.2385], ["Cl", "4c", 0.2317, 0.3358, 0.7663], ["Cl", "4c", 0.2338, 0.4858, 0.2367]], "relaxed_in": "r²SCAN+rVV10", "starting_structure": "a calculated one from the Open Quantum Materials Database"}, "ground_state": {"method": "r²SCAN+rVV10", "program": "our DFT code", "energy_above_hull_meV_per_atom": 0, "magnetic_order": "none"}, "run_times": {"this_property": ["Our DFT code, r²SCAN+rVV10 single point with Bader charges (8 atoms, 6×6×6 k-mesh): 36 s on 4 vCPUs (Intel Xeon)."]}}